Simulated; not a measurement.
{"formula": "Rb2Nb2P2S11", "space_group": "P2_1/m", "property": "effective masses", "method": {"name": "r²SCAN+rVV10 without spin–orbit coupling or phonons, as the bare bands' conductivity masses, averaged over each edge's carriers at 300 K", "program": "The DFT code and BoltzTraP2 26.3.1"}, "notes": ["A carrier's mass is the harmonic mean over directions.", "The distance to the next band is the least at one k-point, among the states within 0.1 eV of the edge.", "Values are capped at 50 mₑ. A heavier mass is only rough, and the interpolation's noise can make it far too light.", "Coordinates of k are in the reciprocal axes of the conventional cell.", "The remaining notes are on the crystal's structure and ground state.", "The gap in r²SCAN+rVV10 is typically 20 to 30% too narrow, by our tests."], "caution": "Some of these results are doubtful; see the notes after them.", "values": {"electron_mass_mₑ": 3.3, "electron_masses_by_direction_mₑ": {"along b": 2.1, "at 7° from a": 2.7, "at 7° from the normal to the ab plane": 14}, "electron_density_of_states_mass_mₑ": 3.8, "effective_density_of_conduction_states_at_300_K_per_cm3": 1.9e+20, "conduction_bottom_at": "near k = (0.03, 0, −0.17)", "distance_to_the_next_conduction_band_eV": 0.0, "hole_mass_mₑ": 5.1, "hole_masses_by_direction_mₑ": {"along b": 1.9, "at 2° from the normal to the bc plane": 27, "at 2° from c": "over 50"}, "hole_density_of_states_mass_mₑ": 6.5, "effective_density_of_valence_states_at_300_K_per_cm3": 4.1e+20, "valence_top_at": "near k = (0.03, 0, −0.17)", "distance_to_the_next_valence_band_eV": 0.0}, "structure": {"cell": {"a": 6.738, "b": 7.045, "c": 18.313, "beta": 97.98}, "sites": [["Rb", "2e", 0.2272, 0.25, 0.0091], ["Rb", "2e", 0.255, 0.25, 0.4955], ["Nb", "4f", 0.2996, 0.0497, 0.7444], ["P", "2e", 0.6885, 0.25, 0.3955], ["P", "2e", 0.7965, 0.25, 0.1237], ["S", "2e", 0.0512, 0.25, 0.6839], ["S", "2e", 0.4392, 0.25, 0.8488], ["S", "2e", 0.5377, 0.25, 0.1759], ["S", "2e", 0.6127, 0.25, 0.7686], ["S", "2e", 0.7316, 0.25, 0.0139], ["S", "2e", 0.7742, 0.25, 0.5033], ["S", "2e", 0.9055, 0.25, 0.3264], ["S", "4f", 0.0448, 0.5157, 0.8364], ["S", "4f", 0.4887, 0.5204, 0.6396]], "relaxed_in": "r²SCAN+rVV10", "starting_structure": "a measured one from the Crystallography Open Database"}, "ground_state": {"method": "r²SCAN+rVV10", "program": "dft", "energy_above_hull_meV_per_atom": 0, "magnetic_order": "none"}, "notes_on_the_results": {"notes": ["Holes, whose edge lies at a point near k = (0.03, 0, −0.17): 1.88 mₑ along b, 26.8 at 2° from the normal to the bc plane and 69 at 2° from c, with a harmonic mean of 5.14. Their density-of-states mass, with all bands and valleys, is 6.47 mₑ. At the edge's own wavevector, the next band lies 0.02 eV lower. Among the states within 0.1 eV of the edge, that vertical distance falls to zero."], "on_the_method": {"known_error": "We have no test on bands as narrow as its electrons' and holes', whose masses depend strongly on the functional, and whose real carriers often hop as small polarons."}}, "run_times": {"this_property": ["r²SCAN+rVV10 single point with band energies, 6 runs (34 atoms, 12 k-points): from 10 s (bands at 1 k-point) to 95 s (bands at 320 k-points) on 16 vCPUs (AMD EPYC), summing to 4.8 min.", "BoltzTraP2, band interpolation and Boltzmann transport (34 atoms, 8 bands, 176 irreducible k-points): 3 s on 4 vCPUs (Intel Xeon).", "Together these used 78 vCPU-minutes."]}}